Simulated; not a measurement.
{"formula": "Sr2Ca2SbAsO", "space_group": "I4mm", "property": "orbital make-up of the electronic states", "method": {"name": "r²SCAN+rVV10, with Löwdin's projections of the states", "program": "our DFT code", "known_error": "In our tests on 61 crystals, our DFT code and VASP agreed within 0.05 eV on a centre and 1 point on a share nine times in ten, but another choice of orbitals often changes a share by 10 to 60% of itself, and typically moves a centre by 0.1 eV, or by 0.3 for an early metal's d and 0.7 for a metal's p."}, "notes": ["Our DFT code projects the states on free atoms' orbitals, made orthogonal by Löwdin's method, and our own script averages over energy, so counts and shares are approximate.", "A shell's centre is the mean energy of the middle 80% of its filled states, over all its element's atoms, and its marks are the means around their 10% and 90% points. Its count includes its share of the bonds, so a formally empty shell has one too.", "What a shell has below the lowest energy that is counted, as in the 2s bands of N, O and F, is left out, so its count can be short.", "Energies are from the valence-band top, and states are counted down to −12 eV, or −17 for Sb 5s and As 4s. A shell may have gaps between its marks, so its centre is a mean and needn't be a level. Weight in a distant band can pull a mark far out, and the centre too.", "The shares of the highest filled and the lowest empty state are means over any states that are degenerate with them. Those within 0.3 eV can differ, since a flatter band nearby can outweigh that state.", "The rest of the states lies in shells that aren't named, such as most elements' outer s, or in no orbital, as between the atoms. Most metals' empty p shells aren't projected on, so their neighbours' counts and shares take in part of that weight.", "The empty d shells of Sr and Ca are projected on for the shares, and not for the counts.", "The d shells of Sr and Ca are wide enough to take in part of the neighbours' states, so their weight in the filled states can be too high.", "These states are calculated without spin–orbit coupling, which would split Sb 5p.", "The remaining notes are on the crystal's structure and ground state.", "The gap in r²SCAN+rVV10 is typically 20 to 30% too narrow, by our tests.", "With spin–orbit coupling a gap in r²SCAN+rVV10 is usually too narrow, so it needn't be nearer the real one than the gap without."], "values": {"filled_shells": {"Sb 5s": {"electrons_per_atom": 1.7, "centre_eV": -8.18, "lower_mark_eV": -8.4, "upper_mark_eV": -7.7}, "Sb 5p": {"electrons_per_atom": 5.0, "centre_eV": -1.24, "lower_mark_eV": -2.2, "upper_mark_eV": -0.5}, "As 4s": {"electrons_per_atom": 1.8, "centre_eV": -9.34, "lower_mark_eV": -9.5, "upper_mark_eV": -9.2}, "As 4p": {"electrons_per_atom": 5.0, "centre_eV": -1.23, "lower_mark_eV": -2.1, "upper_mark_eV": -0.6}, "O 2p": {"electrons_per_atom": 5.4, "centre_eV": -3.45, "lower_mark_eV": -4.0, "upper_mark_eV": -2.6}}, "shares_within_0.3_eV_of_the_valence_band_top_percent": {"Sb 5p": 52, "As 4p": 29, "Sr 4d": 10, "O 2p": 4, "Ca 3d": 3, "the rest": 3}, "shares_within_0.3_eV_of_the_conduction_band_bottom_percent": {"Sr 4d": 76, "Ca 3d": 13, "Sb 5p": 3, "As 4p": 2, "the rest": 6}, "shares_of_the_highest_filled_state_percent": {"Sb 5p": 56, "As 4p": 29, "Sr 4d": 8, "O 2p": 4, "Ca 3d": 1, "the rest": 2}, "shares_of_the_lowest_empty_state_percent": {"Sr 4d": 79, "Ca 3d": 15, "the rest": 6}}, "structure": {"cell": {"a": 4.679, "c": 16.557}, "sites": [["Sr", "2a", 0, 0, 0], ["Sr", "2a", 0, 0, 0.3387], ["Ca", "4b", 0, 0.5, 0.1601], ["Sb", "2a", 0, 0, 0.7981], ["As", "2a", 0, 0, 0.5336], ["O", "2a", 0, 0, 0.1564]], "relaxed_in": "r²SCAN+rVV10", "starting_structure": "a calculated one from the Open Quantum Materials Database"}, "ground_state": {"method": "r²SCAN+rVV10", "program": "our DFT code", "energy_above_hull_meV_per_atom": 8, "magnetic_order": "none"}, "run_times": {"this_property": ["Our DFT code, r²SCAN+rVV10 single point with density of states, 2 runs (7 atoms, 6×6×6 k-mesh, 12×12×12 k-mesh for the density of states): 23 to 27 s each on 16 vCPUs (AMD EPYC).", "Of these, the runs added for the analysis of the shells (methods run: r²SCAN+rVV10) used 6.1 vCPU-minutes.", "Of these, the runs added for the analysis of the band edges (methods run: r²SCAN+rVV10) used 7.2 vCPU-minutes.", "A calculation may also rest on runs that weren't added for it."]}}